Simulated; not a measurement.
{"what": "Modifying a surface, as before an etch: added N, on bare 4H-SiC(11-20)", "coverage": "4 N atoms in the cell, which is 3.7 per nm², or 2 for each (1×1) cell of the unreconstructed face", "series": "The coverage changes, through 2, 4, 8 and 16 in the cell.", "method": "Plane-wave PAW DFT in our DFT code, with a smooth cutoff centred on 570 eV, a Γ-centred 3×3 mesh, a dipole correction, and Gaussian smearing of 0.02 eV, extrapolated to zero. Slabs and gases were relaxed in r²SCAN+rVV10. RPBE, rev-vdW-DF2 and HSE06 are single points on the r²SCAN+rVV10 structures and lattice, and of those only rev-vdW-DF2 has dispersion. The cell keeps the untreated lattice, so a modified layer can be strained. Energies have no zero-point, thermal or spin–orbit terms, and none is a barrier. Each slab's energy had a search for lower electronic states, spin-polarised ones included (a lighter one in HSE06). Each gas is the lowest of a few shapes, in each functional's own lowest spin, which needn't be the measured ground state.", "starting_surface": "C₅₆Si₅₆, over 107.2 Å². The slab was cut from the bulk crystal, with 7 atomic layers and a bare, relaxed back. The lowest 3 are held. The best arrangements from annealing with the learned potential PET-MAD-S were at most 0.01 eV lower in DFT.", "search": "Basin hopping with short anneals, on the learned potentials PET-MAD-XS and PET-MAD-S (1.6), which have no spin, tried 5,323 structures, with the added atoms on the surface, in its bonds and beneath it. From the lowest, 200 more were tried on another learned potential. The lowest structures at a neighbouring coverage (after a further search) and with other added elements were also tried here, first on a learned potential. The surface's own atoms could move, but none was added or lost. A structure didn't count if a molecule had come off, if two like added atoms had bonded, if one lay among the held atoms, or if it stood over 6 Å above the starting top. DFT calculated 20 of them and relaxed 12, with PET-MAD-S choosing the optimiser's steps. DFT ranked them without spin, apart from the few that had a search for lower states, and then tried 6 of the others again with spin. The lowest in this cell needn't be the real surface's form, nor one that it can reach.", "known_errors": "This kind's check against measurements passed for structures, and missed for energies and levels. In r²SCAN+rVV10, 25 bond lengths of adatoms on metals, Si and Ge were off by a mean 1.3% (0.03 Å), and the commonest site was right in all 30 layers, though for I on Ni(100) the lowest structure was a rebuilt one, and not the measured overlayer. It overbound H, O, Cl and I on metals by a mean 12% of the bond to the free atom (0.41 eV in 14 cases, against a mark of 8%), and by 28% in the four with a halogen. On those 14, rev-vdW-DF2 erred by 12% and RPBE by 5%. They take the lowest calculated coverage, which can be below the measured one. In r²SCAN+rVV10, eight changes of a work function, ionisation energy or electron affinity were off by a mean 38% (0.51 eV, against a mark of 25%), and 11 of 12 measured signs were right. The largest error was 87% (2.6 eV), for O on diamond, where the search found a rebuilt layer that the real surface needn't have. No binding energy was checked on a semiconductor. Against nine measured enthalpies of reactions among main-group gases, the bare electronic energies were off by a mean 2% (0.16 eV) in r²SCAN+rVV10, 8% in RPBE, 5% in rev-vdW-DF2 and 2% in HSE06. Against four of tungsten's fluorides, which also lack spin–orbit coupling, r²SCAN+rVV10 overbound by a mean 7% (0.9 eV). Removal energies haven't been checked against measurements, and aren't etch rates. They can jump by several eV between coverages, with how well the hole heals. Of about 1,600 whose remaining atoms another calculation also reached, a fifth were over 10% lower with the rest in its lowest known form. RPBE's removal energies can be far below the others'. In one test each on Si, TiN and HfO₂, relaxing the slabs in RPBE at its own volume raised them by 1, 5 and 19% (up to 0.65 eV), which closed under a fifth of that difference. A second search, twice as hard and from another seed, ended over 0.05 eV a cell above or below the first in 3 of 78 plain overlayers, and in 33 of 76 rebuilt layers. Those 33 differed by a median 3% of the mean reaction energy (0.04 eV), and four by over 10%. On the same structures and one k-point, VASP differed from our DFT code by a mean 0.7% in both 173 reaction energies (0.01 eV) and 100 removal energies (0.03 eV). Lower structures can still have been missed. A rebuilt layer's shift of levels depends on the structure that its search ended in, which all the methods share. In 76 such layers a second search moved it by a mean 22% (0.24 eV) in r²SCAN+rVV10, and by up to 2 eV, with a change of sign. It moved 78 plain overlayers' shifts by a mean 4%, and seven of those by 0.05 to 0.5 eV.", "lowest_structure_in_r²SCAN+rVV10": "Back bonds broken in the cell: 10. Added atoms that lie beneath a neighbour: 0. Atoms other than H, N, O, S and halogens that lie over 1.2 Å from the starting places that they best match: 4 C (up to 4.8 Å). New bonds among the surface's own atoms: 4 C–C.", "reaction_energies_eV (negative is downhill)": [{"reaction": "1/2 N₂(g) → N(surface)", "mean_from_the_starting_surface": {"r²SCAN+rVV10": -1.75, "RPBE": -1.18, "rev-vdW-DF2": -1.61, "HSE06": -1.49}, "methods_on_its_sign": "they agree", "mean_from_2_to_4_in_the_cell": {"r²SCAN+rVV10": -1.84, "RPBE": -1.27, "rev-vdW-DF2": -1.68, "HSE06": -1.59}}, {"reaction": "N(g) → N(surface)", "mean_from_the_starting_surface": {"r²SCAN+rVV10": -6.54, "RPBE": -6.24, "rev-vdW-DF2": -6.77, "HSE06": -6.39}, "methods_on_its_sign": "they agree"}, {"reaction": "NH₃(g) → N(surface) + 3/2 H₂(g)", "mean_from_the_starting_surface": {"r²SCAN+rVV10": -0.76, "RPBE": -0.38, "rev-vdW-DF2": -0.77, "HSE06": -0.38}, "methods_on_its_sign": "they agree"}], "taking_off_an_atom": {"about": "The energy to take one atom of the surface into the gas, alone or with ligands from within 5 Å. PET-MAD-S ranked up to 12 unlike atoms that have enough within that reach, mostly with only their own and the nearest others, and DFT relaxed what the easiest of those left behind. That had no further search, so each value is an upper bound on its reaction's energy in this cell. A lone atom was taken from a modified site. Bonds and moves are net changes, since a like atom can drop into the hole. Only these products were tried.", "from_this_surface": [{"leaves_as": "Si(g)", "its_unpaired_electrons_in_r²SCAN+rVV10": 2, "energy_eV": {"r²SCAN+rVV10": 7.71, "RPBE": 6.46, "rev-vdW-DF2": 7.19, "HSE06": 7.28}, "methods_on_the_sign": "they agree", "bonds_cut": {"C–Si": 3, "Si–N": 1}, "net_bonds_gained_by_the_rest": {"C–Si": 1}, "atoms_tried": 5, "largest_move_of_the_rest_Å": 2.31}], "from_the_starting_surface": [{"leaves_as": "Si(g)", "its_unpaired_electrons_in_r²SCAN+rVV10": 2, "energy_eV": {"r²SCAN+rVV10": 7.31, "RPBE": 6.17, "rev-vdW-DF2": 6.78, "HSE06": 7.17}, "methods_on_the_sign": "they agree", "bonds_cut": {"C–Si": 3}, "net_bonds_gained_by_the_rest": {"C–C": 2, "C–Si": -2}, "atoms_tried": 3, "largest_move_of_the_rest_Å": 2.42, "with_the_rest_in_its_lowest_known_form": {"about": "Another calculation reached a lower structure of the remaining atoms, by taking SiS off the surface with added S (1 in the cell). Getting there from this one may take several hops, which weren't calculated.", "energy_eV": {"r²SCAN+rVV10": 7.08, "RPBE": 5.91, "rev-vdW-DF2": 6.54, "HSE06": 6.98}}}]}, "the_modified_layer": {"about": "All in r²SCAN+rVV10, as means over each group. For the surface's own atoms, two numbers are the values before and after the modification. Bonds are judged by distance. A back bond joins two of the starting surface's atoms, other than H and terminal groups, and counts as broken once it's 25% longer or another atom has gone into it. ICOHP (more negative for a stronger covalent bond, and not a bond energy) and the bond order ICOBI come from our DFT code's own, still provisional projection, and compare only between bonds of the same elements. Bader's charges are left out where their basins are in doubt. Löwdin's depend on the projection, and show only trends.", "added_atoms": [{"atoms": "4 N, bonded to 3 Si", "height_over_those_Å": 0.36, "Bader_charge_e": -2.38, "Löwdin_charge_e": -0.95, "N–Si": {"length_Å": 1.76, "ICOHP_eV": -7.85, "ICOBI": 0.82}}], "lowest_and_highest_added_atom_over_the_starting_top_Å": [-0.25, -0.22], "mean_distance_to_the_nearest_like_added_atom_Å": {"N": 2.95}, "the_surface's_atoms": [{"atoms": "8 Si, bonded to 1 N of the added atoms", "rise_Å": 0.05, "Bader_charge_e": [2.82, 2.89], "change_of_Löwdin_charge_e": 0.07, "back_bonds_an_atom": {"before": 3.5, "kept": 2.8, "broken": 0.8}, "kept_back_bonds": {"to": "C", "length_Å": [1.845, 1.863], "ICOHP_eV": [-7.71, -7.5], "ICOBI": [0.914, 0.874]}}, {"atoms": "2 Si, bonded to 2 N of the added atoms", "rise_Å": 0.15, "Bader_charge_e": [2.76, 2.31], "change_of_Löwdin_charge_e": -0.17, "size_of_the_Hirshfeld_moment_μB": [0, 0.61], "back_bonds_an_atom": {"before": 3.0, "kept": 1.0, "broken": 2.0}, "kept_back_bonds": {"to": "C", "length_Å": [1.852, 1.897], "ICOHP_eV": [-7.22, -6.54], "ICOBI": [0.862, 0.805]}}], "broken_back_bonds_in_the_cell": 10, "the_cell's_net_and_summed_absolute_moments_μB": {"after": [-0.0, 3.7]}}, "levels_eV": {"about": "The edges are the highest filled and lowest empty levels on the mesh, from the vacuum over the top face. The whole slab's are often states of its untreated back, so the upper half's take only levels with a third or more of their weight above about the starting slab's middle, and can jump by 1 eV or more as a level crosses that share. They are a thin slab's, which may be surface states, and aren't the bulk's ionisation energy or electron affinity.", "edges": {"r²SCAN+rVV10": {"before": {"whole_slab": [-5.64, -4.63], "upper_half": [-5.64, -4.63]}, "after": {"whole_slab": [-5.46, -4.84], "upper_half": [-5.46, -4.14]}}, "HSE06": {"before": {"whole_slab": [-5.95, -4.39], "upper_half": [-5.95, -4.39]}, "after": {"whole_slab": [-5.64, -4.63], "upper_half": [-5.64, -3.9]}}}, "rise_of_the_vacuum_level_over_the_held_atoms'_potential": {"r²SCAN+rVV10": 0.37, "RPBE": 0.34, "rev-vdW-DF2": 0.3, "HSE06": 0.4}}, "other_structures": {"others_that_r²SCAN+rVV10_relaxed_to_within_0.01_to_0.2_eV_a_cell": 1, "some_with_other_sites_or_bonds (which needn't be the next lowest)": [{"r²SCAN+rVV10_energy_above_this_one_eV_a_cell": 0.52, "added_atoms": "4 N bonded to 3 Si. Broken bonds of the surface's own: 9. New ones: 3."}]}, "structure": {"about": "Relaxed in r²SCAN+rVV10, in Cartesian Å, and without its 64 deepest atoms.", "cell": [[10.652, 0.0, 0.0], [0.0, 10.068, 0.0], [0.0, 0.0, 29.0]], "added": ["N 5.32 3.21 11.07", "N 10.64 3.21 11.07", "N 6.98 5.65 11.04", "N 1.66 5.65 11.04"], "others": ["C 8.43 7.67 12.57", "C 3.10 7.67 12.57", "C 9.61 7.79 12.20", "C 4.28 7.79 12.20", "C 5.38 8.14 11.35", "C 0.05 8.14 11.35", "Si 7.15 7.39 11.30", "Si 1.82 7.39 11.30", "Si 5.36 0.01 11.28", "Si 0.04 0.01 11.28", "Si 5.37 4.97 11.21", "Si 0.05 4.97 11.21", "C 3.70 0.71 11.13", "C 9.03 0.71 11.13", "Si 9.08 2.44 11.03", "Si 3.76 2.44 11.03", "Si 2.69 10.06 9.78", "Si 8.02 10.06 9.78", "C 2.65 8.16 9.76", "C 7.98 8.16 9.76", "C 2.65 3.18 9.74", "C 7.97 3.18 9.74", "C 0.94 0.62 9.73", "C 6.27 0.62 9.73", "C 4.40 5.66 9.73", "C 9.73 5.66 9.73", "Si 4.44 7.54 9.72", "Si 6.23 2.50 9.72", "Si 9.76 7.54 9.72", "Si 0.91 2.50 9.72", "Si 2.63 5.05 9.71", "Si 7.96 5.05 9.71", "Si 0.01 10.07 8.20", "Si 5.33 10.07 8.20", "C 0.01 8.18 8.20", "C 5.33 8.18 8.20", "Si 1.78 7.55 8.19", "Si 7.11 7.55 8.19", "C 3.55 0.61 8.19", "C 8.88 0.61 8.19", "C 0.01 3.13 8.18", "C 5.34 3.13 8.18", "Si 10.65 5.02 8.18", "Si 5.32 5.02 8.18", "Si 3.56 2.50 8.17", "Si 8.88 2.50 8.17", "C 1.77 5.65 8.17", "C 7.09 5.65 8.17"]}, "run_times": ["r²SCAN+rVV10 relaxation of the starting surface in our DFT code, with other functionals' single points (112 atoms): 855 s on 16 vCPUs (Intel Xeon).", "r²SCAN+rVV10 relaxations of a gas in our DFT code, with other functionals' single points, 5 runs (1 to 4 atoms): 29 to 470 s each on 8 vCPUs (AMD EPYC, Intel Xeon).", "relaxations with the treatment undone, on the learned potential PET-MAD-S (1.6): 24 s on 16 vCPUs (Intel Xeon 6975P-C).", "r²SCAN+rVV10 relaxations of the surfaces that products leave behind, in our DFT code, with other functionals' single points, 2 runs (111 to 115 atoms): 1,966 to 4,092 s each on 16 vCPUs (AMD EPYC 9755, Intel Xeon).", "HSE06 single points in our DFT code, from r²SCAN+rVV10's states, 2 runs (112 to 116 atoms): 55 to 75 s each on one H100.", "basin hopping on the learned potentials PET-MAD-XS and PET-MAD-S (1.6), 4 runs (116 atoms): 1,197 to 1,709 s each on 16 vCPUs (AMD EPYC, Intel Xeon).", "random changes to structures, with no calculation: 7 s on 4 vCPUs (Intel Xeon).", "relaxations with a learned potential, and not DFT, 3 runs (116 atoms): 2 to 17 s each on one shared H100.", "r²SCAN+rVV10 relaxations of a coverage's candidates in our DFT code, with other functionals' single points, 2 runs (116 atoms): 13,099 to 20,735 s each on 16 vCPUs (Intel Xeon, Intel Xeon Platinum 8375C)."]}